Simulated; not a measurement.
{"formula": "CeAcPa2O8", "space_group": "I-4m2", "property": "refractive index and optical absorption", "method": {"name": "r²SCAN by independent particles, moved to HSE06's gap, without excitons, local fields, phonons or spin–orbit coupling", "program": "dft", "known_error": "We have no test on magnets, and in our tests on 54 other crystals with direct gaps over 1.2 eV, it missed the refractive index measured below the gap by 3% on average."}, "notes": ["Spin–orbit coupling, which is left out, splits a partly filled f shell, and may change the gap and this spectrum markedly.", "The onsets share the error of HSE06's gap. We have no test on such magnets, and in our tests on 44 magnetic insulators of 3d metals HSE06 missed the measured gap by 0.7 eV on average.", "Coordinates of k are in the reciprocal axes of the conventional cell.", "The remaining notes are on the crystal's structure and ground state.", "Few compounds of Pa have been made, so a missing competing phase is likelier than usual.", "r²SCAN leaves the 4f electron of trivalent Ce at the Fermi level, which can make an insulator a metal. A partly filled 4f shell has several states in r²SCAN, and a calculation can end in one that is up to 0.1 eV per atom above the lowest.", "Beside the open 4f shell of trivalent Ce, Eu or Yb, the gap in r²SCAN usually opens at the 4f levels, and was 4 to 8 times too narrow in our tests on five oxides.", "r²SCAN can choose the wrong magnetic order, or give one to a crystal that really has none."], "caution": "The crystal's structure or ground state is in some doubt; see the notes after the results.", "structure": {"cell": {"a": 5.593, "c": 10.941}, "sites": [["Ce", "2a", 0, 0, 0], ["Ac", "2c", 0, 0.5, 0.25], ["Pa", "2b", 0, 0, 0.5], ["Pa", "2d", 0, 0.5, 0.75], ["O", "16j", 0.225, 0.2553, 0.6228]], "relaxed_in": "r²SCAN", "starting_structure": "a calculated one from the Alexandria database"}, "values": {"refractive_index_at_long_wavelengths": 2.41, "electronic_permittivity": 5.84, "refractive_index_at_589_nm": 1.72, "refractive_index_at_589_nm_by_polarisation": {"across c": 1.91, "along c": 1.51}, "birefringence_at_long_wavelengths": 0.259, "birefringence_at_589_nm": 1.12, "abbe_number": null, "onset_of_direct_absorption_at_1_per_μm_eV": 1.8, "onset_above_band_gap_eV": 0.02, "onset_of_direct_absorption_at_10_per_μm_eV": 1.8, "direct_absorption_at_589_nm_per_μm": 19, "efficiency_of_an_ideal_solar_cell_0.5_μm_thick_by_direct_absorption_percent": 24.5}, "ground_state": {"method": "r²SCAN", "program": "dft", "energy_above_hull_meV_per_atom": 48, "magnetic_order": "ferromagnetic"}, "notes_on_the_results": {"notes": ["Every transition is moved up by 1.64 eV, which makes the least direct gap 1.80 eV, as in HSE06. That is also its band gap, to within 0.02 eV. The spectrum's run in the DFT code moved the transitions up by 1.44 eV, and our own script moved them from there to HSE06's direct gap, keeping their dipoles and finding the change in ε₁ by the Kramers–Kronig relation.", "The transition across r²SCAN's least direct gap, at a point near k = (0.41, 0.07, 0.01), is weak: its Kane energy 2|p|²/m is 0.03 eV, as a mean over polarisations (0.02 across c and 0.03 along c). No transition at that point up to 3.0 eV higher has a mean Kane energy of 1 eV. But absorption is strong just above that gap, so the transition across the least direct gap doesn't describe the edge.", "Up to 9 eV, the mean ε₂, smoothed by 0.1 eV, has peaks of 9.5 at 1.9 eV and 6.2 at 5.9 eV.", "Light of 589 nm lies above the direct gap, so the index there is the real part of a complex one, which we haven't tested and which can change fast with the wavelength. The mean index doesn't rise from 656 nm to 486, where it is 2.54 and 1.74, so it has no Abbe number.", "The mean indices, the absorption, its onsets and the efficiency are from n and k averaged over the three principal polarisations, whose permittivities are the eigenvalues of the complex tensor. The electronic permittivity is the mean of those eigenvalues in the static limit, and so needn't be the mean index squared. At 589 nm the three polarisations have indices of 1.27, 1.51 and 2.39, and coefficients 4πk/λ of 12, 14 and 30 per μm. The calculated state has less symmetry than the space group, so the principal polarisations aren't those that the space group singles out, and this spectrum is that of one domain. A figure across c is from ε averaged over that plane. Where the polarisations differ much, a real film or powder can be far from their mean, depending on its grains' size and orientation.", "Sunlight (AM1.5G) offers 20.2 mA/cm² above the band gap of 1.78 eV, of which a film 500 nm thick on a mirror, with no reflection at its front, absorbs 18.0. With only the radiative loss of a perfect absorber with that gap, a film's efficiency would be 24.5%. That is as uncertain as the absorption near the edge.", "The shift exceeds the gap that it corrects, so the strength of the absorption near the edge is uncertain. Where that absorption is strong, the index is uncertain too, even at long wavelengths. In a magnet one shift for all transitions is crude, and those within an ion's own shell, which colour many such crystals, are missing. Its magnetic order, with its orbitals, has less symmetry than the given structure, and so adds to any difference between polarisations. Domains, or warmth, would average that part out. With Pa, spin–orbit coupling could lower the edge by anything from almost nothing to about 1.2 eV, and no value from this spectrum is corrected for that. If p, d or f levels of Pa form a band edge, spin–orbit coupling mixes them, which can brighten a weak or forbidden transition, though not one that parity forbids. r²SCAN misplaces the f levels of Ce and Pa, so the transitions from or to them are unreliable.", "The order of its orbitals, or a slight distortion, splits polarisations that the given structure makes alike, so the spread of the onsets is unsure, and the birefringence may owe something to that order.", "The remaining notes are on the crystal's structure and ground state.", "A distortion to a lower symmetry strains the crystal by up to 0.5% and shifts atoms by up to 0.04 Å, which is averaged out in the structure that is given."]}, "run_times": {"this_property": ["HSE06 single point with band energies, 3 runs (12 atoms, 45 k-points, spin-polarised): from 8.2 min (bands at 8 k-points) to 10 min (bands at 7 k-points) on 16 vCPUs (Intel Xeon), summing to 28 min.", "PBEsol+U single point (12 atoms, 16 k-points, spin-polarised): 51 s on 4 vCPUs (Intel Xeon).", "PBEsol+U single point (12 atoms, 16 k-points, spin-polarised): 6 s on 16 vCPUs (Intel Xeon).", "PBEsol+U search for the lowest filling of the orbitals (12 atoms, 16 k-points, spin-polarised, light settings): 79 s on 4 vCPUs (Intel Xeon).", "r²SCAN single point with independent-particle optics (12 atoms, 245 k-points, 85 empty bands, k·p interpolation between the k-points, spin-polarised): 33 min on 4 vCPUs (Intel Xeon).", "r²SCAN single point with independent-particle optics (12 atoms, 245 k-points, 1 k-point for the optics, 63 empty bands, spin-polarised): 51 s on 16 vCPUs (Intel Xeon).", "Together these used 10 vCPU-hours.", "Of these, the runs added for a hybrid functional (methods run: HSE06, PBEsol+U) used 7.7 vCPU-hours.", "Of these, the runs added for an absorption spectrum (methods run: r²SCAN) used 2.4 vCPU-hours.", "A calculation may also rest on runs that weren't added for it."]}}